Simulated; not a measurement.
{"formula": "CaEu4F10", "space_group": "Immm", "property": "Bader charges", "method": {"name": "r²SCAN, with Bader's analysis of the density", "program": "our DFT code", "known_error": "In our tests on over 100 crystals, our DFT code's and VASP's mean charges of an element differed by 0.01 e in the median, and by about 0.3 e at most, in perchlorates, where our DFT code's match a calculation with all the electrons."}, "notes": ["A Bader charge is not an oxidation state: in a salt it's usually smaller, and in an alloy it also counts how the atoms share the space.", "Our own script averages the atoms' charges, and gives any maximum of the density on a bond between two like atoms of a non-metal or metalloid to those atoms.", "The remaining notes are on the crystal's structure and ground state.", "r²SCAN can make the volume of a compound of divalent Eu 5% too small.", "r²SCAN puts europium's filled 4f states too high, so the real gap may be much wider than r²SCAN's.", "r²SCAN can choose the wrong magnetic order, or give one to a crystal that really has none."], "caution": "The crystal's structure or ground state is in some doubt; see the notes after the results.", "values": {"mean_charges_e": {"Ca": 1.71, "Eu": 1.7, "F": -0.85}, "mean_basin_volumes_Å3": {"Ca": 11.8, "Eu": 18.2, "F": 15.1}}, "structure": {"cell": {"a": 4.057, "b": 5.744, "c": 20.247}, "sites": [["Ca", "2a", 0, 0, 0], ["Eu", "4i", 0, 0, 0.1982], ["Eu", "4i", 0, 0, 0.403], ["F", "4h", 0, 0.2665, 0.5], ["F", "8l", 0, 0.2432, 0.0947], ["F", "8l", 0, 0.2476, 0.3009]], "relaxed_in": "r²SCAN", "starting_structure": "a calculated one, made by putting other elements into a structure from the Materials Project or the Crystallography Open Database and relaxing it with the learned potential PET-OMat"}, "ground_state": {"method": "r²SCAN", "program": "our DFT code", "energy_above_hull_meV_per_atom": 9, "magnetic_order": "ferromagnetic", "kind_of_order_is_decided_in_this_method": false}, "notes_on_the_results": {"notes": ["The remaining notes are on the crystal's structure and ground state.", "The magnetic order is undecided, since the lowest states are too close to rank with confidence.", "The gap depends on the order: in r²SCAN and on the same k-points, another state, with opposed spins and no net moment, has a gap that is 0.14 eV wider."]}, "run_times": {"this_property": ["Our DFT code, r²SCAN single point with Bader charges (15 atoms, 160 k-points, spin-polarised): 64 s on 16 vCPUs (Intel Xeon)."]}}